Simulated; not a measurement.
{"material": "amorphous Hf₆₇Zr₃₃ oxynitride with 14% N", "nominal_atomic_percent": {"Hf": 23.35, "N": 9.12, "O": 56.03, "Zr": 11.5}, "how_its_cells_were_made": "The learned potential PET-MAD-S 1.6 cooled 6 melts of about 100 atoms (starting temperature 4400 to 4500 K) at 97 to 880 K/ps, with its pressure corrected to DFT's, to 45% of their starting temperature, and then to 300 K in a few ps. VASP, in r²SCAN+rVV10 without spin, then relaxed each glass's atoms and volume at 0 K. Springs kept the hot anions from pairing. So fast a quench leaves more disorder than a real glass has, and the composition may really crystallise or unmix.", "cell": "Number 6 of 6. One cell's values scatter about the glass's.", "atoms_in_the_cell": {"Hf": 22, "N": 8, "O": 54, "Zr": 11}, "structure": {"method": "A learned potential's quench, last relaxed in r²SCAN+rVV10 by our DFT code.", "cubic_cell_side_angstrom": 10.438, "positions_angstrom": {"Hf": [[2.44, 6.79, 8.04], [5.02, 1.43, 9.09], [9.54, 6.48, 3.61], [4.72, 9.35, 3.29], [8.04, 3.41, 4.36], [9.69, 1.16, 6.57], [3.43, 6.26, 4.68], [4.5, 4.05, 7.17], [8.25, 4.03, 8.15], [1.92, 9.72, 8.9], [9.98, 2.04, 2.53], [8.84, 9.73, 4.38], [10.14, 1.84, 9.7], [1.35, 4.5, 2.61], [1.64, 9.51, 3.86], [0.54, 4.49, 6.12], [8.64, 4.66, 0.88], [6.35, 1.22, 6.16], [5.66, 6.23, 9.36], [2.45, 1.02, 1.32], [6.97, 1.23, 1.34], [4.59, 8.99, 6.47]], "N": [[3.3, 8.0, 9.51], [2.26, 4.79, 7.09], [3.57, 0.32, 10.06], [3.07, 9.45, 2.04], [5.61, 0.03, 7.69], [7.97, 10.41, 6.15], [0.98, 8.13, 7.95], [4.1, 4.89, 9.12]], "O": [[4.51, 6.54, 0.85], [0.77, 2.49, 5.82], [6.28, 8.01, 6.87], [9.09, 1.06, 0.87], [10.42, 3.43, 8.33], [10.24, 3.44, 0.98], [5.53, 0.59, 2.48], [6.17, 8.12, 9.48], [6.43, 0.13, 10.17], [3.16, 8.51, 4.72], [8.31, 7.82, 4.72], [5.69, 2.54, 0.24], [8.79, 5.62, 9.57], [6.1, 2.76, 7.69], [5.16, 4.65, 2.75], [1.71, 2.32, 10.24], [8.4, 2.87, 6.38], [8.84, 0.79, 8.45], [9.08, 1.53, 4.29], [1.47, 2.5, 2.58], [0.74, 0.08, 10.39], [8.0, 6.17, 2.22], [10.43, 5.85, 1.84], [0.71, 6.05, 4.78], [7.89, 3.02, 2.28], [8.27, 3.09, 9.87], [4.78, 4.84, 5.35], [2.5, 4.67, 0.87], [3.82, 2.53, 2.01], [0.66, 8.03, 0.44], [6.62, 5.36, 7.74], [6.48, 5.15, 0.41], [5.35, 10.18, 5.06], [5.88, 8.5, 1.87], [8.66, 7.92, 7.67], [0.22, 10.11, 5.3], [3.81, 7.05, 6.6], [8.15, 10.05, 2.52], [7.95, 5.35, 4.76], [10.27, 8.41, 3.16], [9.37, 5.43, 7.0], [2.68, 0.71, 4.41], [8.78, 8.83, 10.03], [5.13, 7.22, 3.97], [6.27, 2.52, 4.5], [0.9, 0.88, 7.87], [3.38, 2.48, 8.17], [0.63, 0.27, 2.45], [2.99, 10.06, 7.16], [9.98, 3.99, 3.71], [2.64, 4.29, 4.19], [4.15, 2.36, 5.86], [2.49, 6.47, 2.8], [1.26, 5.91, 9.52]], "Zr": [[7.7, 6.73, 6.35], [9.97, 7.32, 9.16], [2.01, 3.95, 9.17], [2.41, 1.4, 6.34], [4.71, 9.1, 0.2], [4.33, 3.1, 3.93], [9.79, 9.46, 1.21], [4.56, 4.12, 0.86], [2.3, 6.88, 0.82], [6.03, 6.52, 2.3], [7.47, 9.49, 8.35]]}}, "density": {"method": "The volume that VASP's r²SCAN+rVV10 gave after the learned potential's quench.", "known_error": "It was 4% from the measured density (root mean square) in 45 oxide glasses and dense films.", "g_per_cm3": 8.62}, "thermal_conductivity": {"method": "Calculated by the harmonic theory of Allen and Feldman, in r²SCAN+rVV10 without spin, by our plane-wave PAW DFT code. That relaxed the cell's atoms again at its volume, to 0.003 eV/Å, and found its force constants by perturbation theory, at 500 eV and Γ. They were interpolated to 4×4×4 wavevectors, with the long-ranged forces of the Born charges. A mode's diffusivity sums its couplings to the others by the heat flux, and we gave that sum's delta function a Gaussian's standard deviation of 1.2 meV, which is four spacings of the lower half of the modes. The modes have Bose–Einstein statistics, and the structure is frozen at every temperature. Anharmonicity, the long free paths of sound waves, any electrons' heat and a film's interfaces are left out.", "known_error": "It usually reads low, and it failed its check on films. For about 55 bulk oxide glasses at room temperature, it gave a median 0.8 of the measured value, and 0.65 to 1.1 for eight in ten. About a quarter of those were measured as diffusivities, which we multiplied by our own heat capacities. For 19 oxide and nitride films the median was 0.8 too, but that range was 0.5 to 1.6, and it predicted the changes between one laboratory's films no better than assuming none. In–Zn and In–Ga–Zn oxides read 0.45 to 0.75, and no oxide of Hf or Zr could be checked. Other temperatures are nearly unchecked, and the cold values can be much lower still, as Si₃N₄'s was at 100 K.", "cautions": ["Some of these results are doubtful; see the notes after them."], "at_300_k_w_per_m_k": 0.907, "along_x_y_and_z_at_300_k_w_per_m_k": [0.858, 0.918, 0.943], "by_temperature_w_per_m_k": {"100 K": 0.432, "150 K": 0.607, "200 K": 0.74, "250 K": 0.837, "300 K": 0.907, "400 K": 0.994, "500 K": 1.04, "600 K": 1.07}, "notes_on_the_results": {"cautions": ["In this cell, the Bragg reflections are near or over our limit for a glass, so there may be some crystalline order."]}}, "dielectric_response": {"method": "Perturbation theory in r²SCAN+rVV10 by our DFT code, on a shifted 2×2×2 mesh, with the ions' part from the harmonic modes at Γ. One soft mode can dominate that part in a cell.", "known_error": "These weren't themselves checked against measurements. In 356 oxide cells both constants were a median 2% above those of a method in VASP, whose static constant erred by about 25% against measured oxides. That one was 1.6 to 1.8 times too high for five of nine films with much La or Zr, and only 0.4 to 0.6 of the four highest measured constants, those of Nb₂O₅, SrTa₂O₆, LaLuO₃ and a bismuth borate.", "electronic_dielectric_constant": 5.13, "static_dielectric_constant": 26.9, "mean_born_charges_e": {"Hf": 4.99, "N": -3.16, "O": -2.62, "Zr": 5.16}}, "notes_on_the_results": {"remarks": ["3 of the 6 melts showed Bragg peaks at first, and ended amorphous only when cooled again, faster."]}, "run_times": ["r²SCAN+rVV10 relaxation, perturbation theory with a field and Allen–Feldman sums in our DFT code (95 atoms): 663 s on 16 vCPUs (AMD EPYC)."]}